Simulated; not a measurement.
{"formula": "BaCuB2O5", "space_group": "C2", "property": "the electronic and static permittivities, Born charges and optical vibrations at Γ", "method": {"name": "the dielectric response, starting from the crystal as relaxed in PBE0", "program": "our DFT code", "run_in": "PBE0", "as_run": ["Our DFT code calculated the response to a field and the vibrations at Γ by perturbation theory in PBE0, for the relaxed crystal, in its magnetic order. The force constants come from a coarser k-mesh than usual, on which soft polar vibrations come out too soft."], "by_quantity": ["birefringence: PBE0, of the electrons alone, at long wavelengths; in size", "refractive index: PBE0, of the electrons alone, at long wavelengths"], "in_general": "Perturbation theory gives the electronic permittivity and, except in most magnets, the Born charges. Where it can't take the ground state's functional, another stands in. Harmonic vibrations give the ions' part. Against measurements, r²SCAN's electronic permittivity was typically 5% off (HSE06's 2%), at worst 31% high or 66% low, and the top frequency 3%. Across 120 crystals, r²SCAN's static permittivity was typically 4% off below 20, and 21% above. Our DFT code gives the electrons' response and force constants. A repeat uses VASP. Our own scripts take slopes where runs give only forces or Berry phases, impose symmetry and sum rules, find the modes, and apply Gonze and Lee's formulas."}, "notes": ["Our DFT code calculated the response to a field and the vibrations at Γ by perturbation theory in PBE0, for the relaxed crystal, in its magnetic order. The force constants come from a coarser k-mesh than usual, on which soft polar vibrations come out too soft."], "values": {"electronic_permittivity": 2.9, "static_permittivity": 8.1, "refractive_index": 1.702, "birefringence": 0.176, "lowest_optical_vibration_at_Γ_in_cm⁻¹": 88, "highest_vibration_at_Γ_without_the_longitudinal_shift_in_cm⁻¹": 1381, "highest_vibration_at_Γ_with_the_longitudinal_shift_in_cm⁻¹": 1497}, "structure": {"cell": {"a": 6.461, "b": 9.177, "c": 4.062, "beta": 96.28}, "sites": [["Ba", "2a", 0, 0, 0], ["Cu", "2b", 0, 0.5888, 0.5], ["B", "4c", 0.1796, 0.3044, 0.4058], ["O", "2b", 0, 0.2354, 0.5], ["O", "4c", 0.1877, 0.7234, 0.7517], ["O", "4c", 0.2166, 0.4478, 0.4697]], "relaxed_in": "PBE0", "starting_structure": "a measured one from the Crystallography Open Database"}, "notes_on_the_results": {"notes": ["Electronic permittivity ε∞, with the ions held: 3.14 along b, and from 2.55 to 3.00 in the plane of a and c, with a mean of 2.90. Well below the gap and above the vibrations, the mean gives a refractive index of 1.702, and the birefringence is 0.176.", "Born charges in e, as means over directions: Ba +2.65, Cu +1.94 (principal values +0.99, +2.36 and +2.46), B +2.11 (principal values +0.51, +2.68 and +3.13), O1 −1.70 (principal values −2.78, −1.55 and −0.75), O2 −1.79 (principal values −2.69, −1.45 and −1.23), O3 −1.76 (principal values −2.55, −1.61 and −1.13).", "Static permittivity, with the ions free and the cell held: 9.65 along b, and from 6.64 to 7.86 in the plane of a and c, with a mean of 8.05. Of the 5.16 that the ions add to the mean, 1.38 comes from the vibration at 88 cm⁻¹ (kinetic energy 53% Ba, 23% Cu and 20% O), 0.74 from that at 100 cm⁻¹ (50% Ba, 36% Cu and 12% O) and 0.61 from that at 128 cm⁻¹ (38% Ba, 29% O and 28% Cu). The polar vibrations' mean frequency, weighted by what each adds and taken over inverse squares, is 124 cm⁻¹.", "Optical vibrations at Γ, without the longitudinal shift, run from 88 to 1381 cm⁻¹, and number 24. The lowest one's kinetic energy is 53% Ba, 23% Cu and 20% O, and the highest one's 75% B and 25% O. With the field that a long polar wave brings, the highest frequency in any direction is 1497 cm⁻¹."]}, "run_times": {"this_calculation": ["Our DFT code, PBE0 DFPT Γ-point phonons with their ground state (9 atoms, 36 k-points, spin-polarised): 17 min on 16 vCPUs (AMD EPYC).", "Our DFT code, PBE0 single point (9 atoms, 45 k-points, spin-polarised): 51 s on 16 vCPUs (AMD EPYC).", "Our DFT code, PBE0 DFPT permittivity and Born charges with their ground state (9 atoms, 45 k-points, spin-polarised): 6.9 min on 16 vCPUs (AMD EPYC).", "Together these used 6.7 vCPU-hours."]}}